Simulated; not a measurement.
{"formula": "Ce2Co4GeP3", "space_group": "P-4m2", "property": "magnetic ground state among collinear orders", "method": {"name": "r²SCAN", "program": "dft", "known_error": "On compounds of Ce, Yb and the actinides in our tests, it told rightly whether a magnet has a net moment or is an antiferromagnet in 29 of 41, and gave moments to 30 of 43 that have no magnetic order. Its competing phases and elements may have used any of our builds. Put on one zero, their energies agreed within 0.13 meV per atom in nine of ten, but about one magnetic run in fifty ended in another state."}, "notes": ["The moments are spins alone, and a site's is that within a sphere whose radius is about 0.4 of its atom's shortest bond.", "A label such as Co1 counts that element's sites, in the structure's order.", "The polarisation is averaged over about 0.1 eV.", "Moments that are too large can reverse the polarisation's sign, as they do in iron.", "r²SCAN leaves the 4f electron of trivalent Ce at the Fermi level, which can make an insulator a metal. A partly filled 4f shell has several states in r²SCAN, and a calculation can end in one that is up to 0.1 eV per atom above the lowest. r²SCAN puts the magnetic metals Cr, Fe and Co too low in energy beside many of their compounds, so one that has been made can seem unstable, most of all where that element is among its competing phases.", "In our tests r²SCAN made most magnetic metals' net moments too large, a few by over half. A weak moment can be several times too large, and even a large one may not be real.", "The moment on Ce is the spin alone, without the orbital moment, which opposes the spin and is usually larger."], "caution": "Some of these results are doubtful; see the notes after them.", "structure": {"cell": {"a": 3.989, "c": 9.147}, "sites": [["Ce", "2g", 0, 0.5, 0.2442], ["Co", "1a", 0, 0, 0], ["Co", "1b", 0.5, 0.5, 0], ["Co", "2g", 0, 0.5, 0.6242], ["Ge", "1c", 0.5, 0.5, 0.5], ["P", "1d", 0, 0, 0.5], ["P", "2g", 0, 0.5, 0.871]], "relaxed_in": "r²SCAN", "starting_structure": "a calculated one from the Alexandria database"}, "values": {"magnetic_order": "ferromagnetic", "kind_of_order_is_decided_in_this_method": false, "net_moment_μB_per_formula_unit": 0.96, "magnetisation_T": 0.077, "site_moments_μB": {"Ce": -0.35, "Co1": 0.99, "Co2": 0.99}, "spin_polarisation_at_fermi_level_percent": 9, "list_of_orders": [{"order": "parallel spins", "energy_meV_per_magnetic_atom": 0}, {"order": "spins opposed in none of the Co1–Co2 pairs at 2.82 Å, all of the Ce–Ce pairs at 5.46 Å and all of the Ce–Co1 pairs at 2.99 Å", "energy_meV_per_magnetic_atom": 0.0}, {"order": "spins opposed in 1/4 of the Co1–Co2 pairs at 2.82 Å, all of the Ce–Ce pairs at 5.46 Å and all of the Ce–Co1 pairs at 2.99 Å (0.4 μB on only half of the Ce)", "energy_meV_per_magnetic_atom": 40}]}, "ground_state": {"method": "r²SCAN", "program": "dft", "energy_above_hull_meV_per_atom": 16}, "notes_on_the_results": {"notes": ["By their coarse meshes of k-points, the list's energies can be several meV off.", "The magnetic order is undecided, since the lowest states are too close to rank with confidence. One of them has opposed spins and no net moment, and the values are for another. The opposed moments on Ce are too small to count in the order's name, and over 0.5 μB they would make it ferrimagnetic.", "No state is clearly lower than this one, of those found from 14 collinear starts. The list's distances and energies, per magnetic atom, are from rougher runs with fewer k-points, on the structure relaxed from parallel spins. With the full k-points, and relaxed only where that promised a gain, the best other state lies 0.4 meV per magnetic atom lower. That is so slight that parallel spins are shown by convention. The list leaves out further states, from +67 up. The atoms that count as magnetic here are half of the Co."]}}